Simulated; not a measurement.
{"formula": "Ta", "space_group": "P-42_1m", "property": "orbital make-up of the electronic states", "method": {"name": "r²SCAN, with Löwdin's projections of the states", "program": "our DFT code", "known_error": "In our tests on 61 crystals, our DFT code and VASP agreed within 0.05 eV on a centre and 1 point on a share nine times in ten, but another choice of orbitals often changes a share by 10 to 60% of itself, and typically moves a centre by 0.1 eV, or by 0.3 for an early metal's d and 0.7 for a metal's p."}, "notes": ["Our DFT code projects the states on free atoms' orbitals, made orthogonal by Löwdin's method, and our own script averages over energy, so counts and shares are approximate.", "A shell's centre is the mean energy of the middle 80% of its filled states, over all its element's atoms, and its marks are the means around their 10% and 90% points. Its count includes its share of the bonds, so a formally empty shell has one too.", "Energies are from the Fermi level, and states are counted down to −17 eV. A shell may have gaps between its marks, so its centre is a mean and needn't be a level. Weight in a distant band can pull a mark far out, and the centre too.", "Densities of states are of both spins, and are converged to about 5%, except beside narrow peaks and in dips. Those at the Fermi level are averaged over about 0.1 eV, so beside a steep edge they take in its tail.", "The rest of the states lies in shells that aren't named, such as most elements' outer s, or in no orbital, as between the atoms. Most metals' empty p shells aren't projected on, so their neighbours' counts and shares take in part of that weight.", "These states are calculated without spin–orbit coupling, which would split Ta 5d."], "structure": {"cell": {"a": 10.212, "c": 5.303}, "sites": [["Ta", "2c", 0, 0.5, 0.2526], ["Ta", "4e", 0.1051, 0.6051, 0.7532], ["Ta", "4e", 0.3187, 0.8187, 0.0003], ["Ta", "4e", 0.3188, 0.8188, 0.4987], ["Ta", "8f", 0.0345, 0.8717, 0.7524], ["Ta", "8f", 0.0674, 0.7607, 0.2523]], "relaxed_in": "r²SCAN", "starting_structure": "a measured one from the Crystallography Open Database"}, "values": {"filled_shells": {"Ta 5d": {"electrons_per_atom": 4.0, "centre_eV": -1.82, "lower_mark_eV": -3.9, "upper_mark_eV": -0.5}}, "states_at_the_fermi_level_per_eV_per_atom": 0.69, "mean_states_per_eV_per_atom_in_ranges_from_the_fermi_level": {"−1.5 to 0 eV": 1.43, "−0.3 to 0 eV": 0.78, "0 to 0.3 eV": 0.7, "0 to 1.5 eV": 0.68}, "shares_at_the_fermi_level_percent": {"Ta 5d": 86, "the rest": 14}, "states_at_the_fermi_level_per_eV_per_atom_of_its_element": {"Ta 5d": 0.6}}, "ground_state": {"method": "r²SCAN", "program": "our DFT code", "energy_above_hull_meV_per_atom": 0, "magnetic_order": "none"}, "notes_on_the_results": {"notes": ["Within 1.5 eV of the Fermi level the density of states, per eV and atom and averaged over about 0.1 eV, is highest (2.16) at −1.35 eV. It stays above half of that from −2.03 to −0.38 eV. Within 1.5 eV of the Fermi level it is lowest (0.47) at +1.40 eV.", "The remaining notes are on the crystal's structure and ground state.", "The crystal's structure is within 0.1 Å of space group P4_2/mnm."]}, "run_times": {"this_property": ["Our DFT code, r²SCAN single point with density of states (30 atoms, 112 k-points, 637-point k-mesh for the density of states): 2.6 min on 16 vCPUs (AMD EPYC)."]}}